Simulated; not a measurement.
{"title": "H₂O breaking the last Ge–Ge back bond of (*Ge)Ge(OH)₃, with NH₃ as the proton's relay, on Ge(111), with one H on each top Ge atom (after 2 H₂O)", "sort": "cleavage of the last back bond", "process": "chemical etching, by neutral molecules or atoms in a vacuum, with no ions, light or solvent", "equation": "(*Ge)Ge(OH)₃ + H₂O(g) + NH₃(g) → *GeH + Ge(OH)₄(g) + NH₃(g)", "notation": "A star marks an atom that is bound to the rest of the solid, a dot a dangling bond, and (g) one molecule or atom in the gas.", "surface": "Ge(111), with one H on each top Ge atom. On the reacting Ge atom, OH took the place of H. The surface had already been through (*Ge)₃Ge(OH) + H₂O(g) → (*Ge)₂Ge(OH)₂ + *GeH. Then came (*Ge)₂Ge(OH)₂ + H₂O(g) → (*Ge)Ge(OH)₃ + *GeH. Each earlier step gave the lowest such product that a search found, whatever its barrier.", "molecules": ["H₂O, water", "NH₃, ammonia"], "series": [{"series": "A molecule breaks one of a surface atom's bonds (the etchant: H₂O; the surface: Ge(111), with one H on each top Ge atom; the site: 1; the bond: to *Ge (a back bond); the atom's end groups: (OH)₃; the atom's bonds to the solid: 1; the earlier steps: 2 × H₂O)", "what_changes": "the proton's relay", "here": "NH₃"}, {"series": "A molecule breaks one of a surface atom's bonds (the etchant: H₂O; the proton's relay: NH₃; the atom's end groups: (OH)₃; the atom's bonds to the solid: 1; the earlier steps: 2 × H₂O; the kind of bond: one to the solid)", "what_changes": "the surface and its site", "here": "Ge(111), with one H on each top Ge atom; site 1; (*Ge)Ge(OH)₃; bond to *Ge (a back bond)"}, {"series": "A molecule breaks one of a surface atom's bonds (the etchant: H₂O; the proton's relay: NH₃; the surface: Ge(111), with one H on each top Ge atom; the site: 1; the atom's end groups at first: (OH); the kind of bond: one to the solid; the earlier steps' gas: H₂O)", "what_changes": "the number of earlier steps on that atom", "here": "2, (*Ge)Ge(OH)₃, bond to *Ge (a back bond)"}], "method": {"slab": "The slab was cut from the bulk crystal, with 3 bilayers and an H-capped back. The lowest bilayer and its H are held. For this record DFT relaxed all but the 27 held atoms of the slab's 79 (Ge₅₄H₂₂O₃), in a periodic cell of 12.00 by 12.00 Å at 120° (1.25 nm²) that is 30 Å high. The cell's sides and the held atoms' places were set beforehand, with our DFT code, another plane-wave PAW code.", "dft": "Plane-wave PAW DFT in VASP 6.6.1, with a cutoff of 500 eV, a 2×2 mesh of k-points shifted from Γ by 0.5 and 0.5 of a step, Gaussian smearing of 0.01 eV and a dipole correction. Each gas is one molecule in a box, at the same cutoff. The PAW datasets are VASP's Ge_GW, Ge_d, H_GW, N_GW_new and O_GW_new, whose projectors are applied in real space on slabs. Of an element's two, the one with the d shell as valence is for its atoms in the bonds that the search named, those that leave, those bound to N, O or F before the step, and a gas's. Structures were converged on r²SCAN+rVV10's own forces, to 0.045 eV/Å unless a doubt says otherwise, by our optimiser, in which a learned potential only chooses the next point. Each energy is then a single point from a fresh start, with its total moment held at a whole number. Where a closed shell on a slab had orbitals that polarise easily, or a narrow gap, a start with opposed moments was tried too, and a triplet if that won, if the gap was narrow or, in r²SCAN+rVV10, if one atom had filled and empty levels close together. A molecule with a small gap was tried at other total moments. Other methods began from r²SCAN+rVV10's moments, and on a slab kept an open shell's total. The lowest state is given, and that search can miss a lower one. The values in HSE06-D3(BJ), rev-vdW-DF2 and RPBE are such single points on r²SCAN+rVV10's structures, and not those methods' own minima or saddles. RPBE has no dispersion term, so can put a state that dispersion binds, as it does a large adsorbed molecule, far too high. Short launches in RPBE start each run, seed its spins, and print the charges of r²SCAN+rVV10's orbitals, which they then hold still. Their energies and forces, of which VASP can warn, aren't used. HSE06's exact exchange is on VASP's coarser grid (PRECFOCK = Fast), which by an estimate puts about 1% of such cases off by 0.02 to 0.05 eV, or over 10% of a small value.", "search": "Paths were searched with the potential PET-MAD (PET-MAD-S 1.6, learned from r²SCAN without spin), with D3(BJ) added. From 1 choice of reacting atoms it relaxed 164 poses with the bonds half made, tried to climb from 17 of them to saddles, and drove the bonds from 42 other starts, and found 5 paths, repeats included. 6 of the lowest paths were then tried in DFT. The record gives one that runs downhill from the gas if there is one, and otherwise the lowest, preferring those without side reactions. Each saddle has a negative curvature in DFT, and was followed down on both sides. A lower path, or another reaction altogether, may exist. Any barrier between the gas and the path's start wasn't searched for in DFT. Beside those counts, a second search from 29 new starts, with another learned potential, offered DFT two further paths. The lowest product was also sought by a second search, from new starts. Adsorbed forms were then sought again, by 234 relaxations on PET-MAD, this time also keeping those in which a proton passes to a base. DFT relaxed none of the new forms.", "clusters": "A value “on a cluster” is the slab's in HSE06-D3(BJ), plus the named method's less HSE06-D3(BJ)'s on H17Ge5NO4, which is cut from each structure around the reacting atoms, with H on its 7 cut bonds. A gas is its own cluster. Those runs are PySCF's, all-electron and scalar-relativistic (X2C), with density fitting and no counterpoise correction. The functionals are in x2c-TZVPPall with added diffuse functions, and the VV10 and rVV10 terms are evaluated on densities that were converged without them. Whatever the cluster leaves out, such as most of a molecule's binding by dispersion, stays the hybrid's. As a test of the cut, the change from r²SCAN+rVV10 to HSE06-D3(BJ) in the barrier differs by 0.04 eV between cluster and slab, or 4% of that value. In six steps of deposition, ωB97M-V's values on a cluster lay a mean 0.07 eV (6%) from its values on the whole slab in our DFT code, mostly binding more, and 0.19 eV (25%) for one adsorption.", "zero_point_terms": "They are harmonic, from the vibrations of 20 atoms at and around the reacting bonds, with all the others held. DFT's are from central differences of 0.03 Å, which soften the turning of an X–H, so that a free H₂'s or HF's reads up to about 200i cm⁻¹. "}, "known_errors": ["Where 17 saddles from the same search were set against experiments, mostly for small molecules on silicon and metals, r²SCAN+rVV10's energy from the gas was off by 0.38 eV on average (70% of their mean size), and too low in 16. Against seven measured activation energies of eliminations from silanes, halodisilanes and germanes in the gas, r²SCAN+rVV10 with zero-point terms was off by 0.18 eV on average (8%), and missed our mark on the changes between like reactions (0.28 eV off, or about 100% of their mean size). On those molecules ωB97M-V (7%) and CCSD(T) (5%) met our marks. The highest step of one atom's removal didn't predict the measured activation energies of eight whole etches of Si and SiO₂, and missed our mark. Three of those, all by halogens or their atoms, had a stage for which no path to a stable product was found, and the other five were off by 0.8 eV on average (about 80%). These checks, and any counts of repeated searches, are from calculations in our DFT code, another code. The quickest 26 of 28 steps that were searched afresh in both codes had the same sort of outcome, though in one a search found only a part of the path. Their r²SCAN+rVV10 barriers and other energies differed by a mean 0.018 eV (under 2%), and by at most 0.05 eV but for two reaction energies (0.13 and 0.28 eV), whose searches probably found different products. The other 2 weren't compared.", "In a random 44 steps with a whole barrier, a harder search from another seed moved that by a mean 0.04 eV (3%), and lowered no highest saddle by over 0.05 eV, but in two it found only a barrier 0.3 or 0.5 eV (5 or 48%) higher. Of eight with a partial or stray path, it lowered one by 1.05 eV (75% of those barriers' mean). Of 11 with no barrier, it gave a saddle in one. ", "Energies are electronic ones, extrapolated to no smearing, with no zero-point, thermal or entropy terms and no spin–orbit coupling. They hold for this slab and coverage, and the slab's size wasn't varied for this case.", "A lower adsorbed form may still lie nearby. ", "A surface that earlier steps prepared may not be in its lowest form. ", "The earlier steps leave the group in a pit, where its neighbours' new atoms can press on it, and its leaving relieves that strain. "], "reacting_bonds": {"mechanism_searched": "The reacting Ge atom gains OH, and the Ge atom from which it parts gains H. The proton goes by way of NH₃, which takes it and gives up one of its own.", "site_and_mechanism": "by a relay", "bonds_to_form": ["Ge46–O80", "N83–H81", "Ge37–H84"], "bonds_to_break": ["O80–H81", "N83–H84", "Ge46–Ge37"]}, "outcome": "Two saddles were found on the path. The step's largest rise is from the path's start to the products apart.", "values": [{"quantity": "barrier", "definition": "The energy of saddle 1 less that of the path's start. It's the path's largest rise from a minimum to a later saddle.", "eV": {"r²SCAN+rVV10": 0.98, "HSE06-D3(BJ)": 1.06, "rev-vdW-DF2": 0.91, "RPBE": 1.14, "ωB97M-V on a cluster": 1.09}, "agreement": "The slab's 3 methods with dispersion span 0.15 eV, or 15% of r²SCAN+rVV10's value.", "zero_point_term_to_add_eV": {"r²SCAN+rVV10": 0.05}}, {"quantity": "saddle's energy from the gas", "definition": "The energy of saddle 1 less that of the reactants apart. It's negative where the saddle lies below the gas's level.", "eV": {"r²SCAN+rVV10": -0.03, "HSE06-D3(BJ)": 0.08, "rev-vdW-DF2": -0.05, "RPBE": 0.7, "ωB97M-V on a cluster": 0.2}, "agreement": "The slab's 3 methods with dispersion disagree on the sign, and span 0.13 eV.", "zero_point_term_to_add_eV": {"r²SCAN+rVV10": 0.23}}, {"quantity": "reverse barrier", "definition": "The energy of saddle 1 less that of the path's end. It's the largest such rise on the way back from the path's end.", "eV": {"r²SCAN+rVV10": 0.68, "HSE06-D3(BJ)": 0.72, "rev-vdW-DF2": 0.46, "RPBE": 0.89, "ωB97M-V on a cluster": 0.98}, "agreement": "The slab's 3 methods with dispersion span 0.26 eV, or 38% of r²SCAN+rVV10's value.", "zero_point_term_to_add_eV": {"r²SCAN+rVV10": 0.19}}, {"quantity": "largest rise", "definition": "Each method's own largest rise from one state to a later one, between the reactants and the products, among the states that it calculated. In r²SCAN+rVV10 it's from the path's start to the products apart.", "eV": {"r²SCAN+rVV10": 1.02, "HSE06-D3(BJ)": 1.06, "rev-vdW-DF2": 1.1, "RPBE": 1.14, "ωB97M-V on a cluster": 1.09}, "agreement": "The slab's 3 methods with dispersion span 0.08 eV, or 8% of r²SCAN+rVV10's value.", "zero_point_term_to_add_eV": {"r²SCAN+rVV10": -0.22}}, {"quantity": "adsorption energy", "definition": "The energy of the path's start less that of the reactants apart. It's negative where the gas binds, before it reacts. Only places near the reacting sites were searched.", "eV": {"r²SCAN+rVV10": -1.01, "HSE06-D3(BJ)": -0.98, "rev-vdW-DF2": -0.97, "RPBE": -0.45, "ωB97M-V on a cluster": -0.89}, "agreement": "The slab's 3 methods with dispersion agree on the sign, and span 0.04 eV, or 4% of r²SCAN+rVV10's value. RPBE, without dispersion, has the same sign as r²SCAN+rVV10.", "zero_point_term_to_add_eV": {"r²SCAN+rVV10": 0.18}}, {"quantity": "reaction energy", "definition": "The energy of the products apart less that of the reactants apart. It's negative where the step releases energy. The surface after was relaxed from this path's end, and may not be in its lowest form.", "eV": {"r²SCAN+rVV10": 0.01, "HSE06-D3(BJ)": 0.08, "rev-vdW-DF2": 0.13, "RPBE": -0.56, "ωB97M-V on a cluster": -0.07}, "agreement": "The slab's 3 methods with dispersion agree on the sign, and span 0.12 eV.", "zero_point_term_to_add_eV": {"r²SCAN+rVV10": -0.03}}, {"quantity": "reaction energy before anything leaves", "definition": "The energy of the path's end less that of the reactants apart.", "eV": {"r²SCAN+rVV10": -0.71, "HSE06-D3(BJ)": -0.64, "rev-vdW-DF2": -0.51, "RPBE": -0.19, "ωB97M-V on a cluster": -0.78}, "agreement": "The slab's 3 methods with dispersion agree on the sign, and span 0.20 eV, or 28% of r²SCAN+rVV10's value. RPBE, without dispersion, has the same sign as r²SCAN+rVV10.", "zero_point_term_to_add_eV": {"r²SCAN+rVV10": 0.05}}, {"quantity": "desorption energy of what leaves", "definition": "The energy of the products apart less that of the path's end. It includes the surface's relaxation afterwards, and no barrier to it was searched for.", "eV": {"r²SCAN+rVV10": 0.72, "HSE06-D3(BJ)": 0.71, "rev-vdW-DF2": 0.64, "RPBE": -0.37, "ωB97M-V on a cluster": 0.71}, "agreement": "The slab's 3 methods with dispersion agree on the sign, and span 0.08 eV, or 11% of r²SCAN+rVV10's value. RPBE, without dispersion, has the opposite sign to r²SCAN+rVV10.", "zero_point_term_to_add_eV": {"r²SCAN+rVV10": -0.08}}], "rate_constants": {"about": "log₁₀ of rates in s⁻¹ over one saddle at one site, by harmonic transition-state theory. Each takes its method's energies, and r²SCAN+rVV10's quantum vibrations of the atoms that the zero-point terms cover, with those under 50 cm⁻¹ raised to that. The spread is that of the methods with dispersion. It isn't the whole error, since tunnelling, other paths, anharmonic motion and the other atoms' entropy are left out. None is given where a barrier is too low for the theory, or from a molecule that the method binds by under 3kT. They haven't been checked against measurements, and aren't rates of growth or etching.", "tables": [{"of": "From the path's start over saddle 1. The molecule can desorb instead, so this doesn't rank gases by how readily they react.", "rates": [{"celsius": 25, "log10_per_second": {"r²SCAN+rVV10": -5.7, "HSE06-D3(BJ)": -6.9, "rev-vdW-DF2": -4.5, "RPBE": -8.4, "ωB97M-V on a cluster": -7.5}, "spread_in_decades": 3.0}, {"celsius": 250, "log10_per_second": {"r²SCAN+rVV10": 1.6, "HSE06-D3(BJ)": 0.9, "rev-vdW-DF2": 2.3, "RPBE": 0.1, "ωB97M-V on a cluster": 0.6}, "spread_in_decades": 1.7}, {"celsius": 600, "log10_per_second": {"r²SCAN+rVV10": 5.4, "HSE06-D3(BJ)": 5.0, "rev-vdW-DF2": 5.8, "RPBE": 4.5, "ωB97M-V on a cluster": 4.8}, "spread_in_decades": 1.0}]}, {"of": "Backwards from the path's end over saddle 1. The molecule can desorb instead, so this doesn't rank gases by how readily they react.", "rates": [{"celsius": 25, "log10_per_second": {"r²SCAN+rVV10": -3.6, "HSE06-D3(BJ)": -4.3, "rev-vdW-DF2": 0.2, "RPBE": null, "ωB97M-V on a cluster": -8.7}, "spread_in_decades": 8.9}, {"celsius": 250, "log10_per_second": {"r²SCAN+rVV10": 2.2, "HSE06-D3(BJ)": 1.9, "rev-vdW-DF2": 4.4, "RPBE": null, "ωB97M-V on a cluster": -0.7}, "spread_in_decades": 5.1}, {"celsius": 600, "log10_per_second": {"r²SCAN+rVV10": 5.2, "HSE06-D3(BJ)": 5.0, "rev-vdW-DF2": 6.5, "RPBE": null, "ωB97M-V on a cluster": 3.5}, "spread_in_decades": 3.0}]}]}, "notes": ["Where two minima follow each other on the path, the saddle between them wasn't located. They can differ in conformation or in bonding.", "A separate search over sites and conformers found no product of this equation alone that lies more than 0.05 eV below this path's."], "states": {"about": "All of these are r²SCAN+rVV10's, unless a key names another method. An atom's number is its place in the cell, and a bonded neighbour is any atom within about 1.3 times the sum of the covalent radii, which at a saddle can be a mere contact. Energies count from the surface before the step, with any arriving gas far away. An imaginary wavenumber is from DFT's curvature along a direction that the optimiser's model gave, so its size is roughly a lower limit. Stiff vibrations are the harmonic ones above 1300 cm⁻¹, of the atoms around the reacting bonds alone. A slab's gap and edges are those of the whole thin slab at its k-points, surface states and underside included, so they aren't the material's own. Those points omit Γ, so they can overstate even the slab's gap, and serve only to compare states. Where a molecule has no bound empty level, its LUMO is a state of its box. The dipole is the whole cell's, and is positive where its positive end is on top. Bader's charges are left out where their basins were doubtful, and on a slab with covalent bonds between like atoms, where their signs can mislead. Hirshfeld's are on another scale, and are usually several times smaller. ", "in_order": [{"state": "the surface before the step", "is": "a minimum", "lengths_Å": {"Ge46–Ge37": 2.47}, "stiff_vibrations_per_cm": [2012, 2072, 3751, 3765, 3770], "bonded_neighbours_Å": {"Ge37": "Ge47 2.43, Ge52 2.44, Ge46 2.47, Ge28 2.53", "Ge46": "O74 1.79, O77 1.79, O72 1.79, Ge37 2.47"}, "hirshfeld_charges_e": {"Ge37": 0.03, "Ge46": 0.44}, "gap_eV": {"r²SCAN+rVV10": 1.5, "HSE06-D3(BJ)": 1.86}, "band_edges_from_the_vacuum_eV": {"r²SCAN+rVV10": {"highest_filled": -4.72, "lowest_empty": -3.22}, "HSE06-D3(BJ)": {"highest_filled": -4.91, "lowest_empty": -3.05}}, "dipole_e_Å": 0.0}, {"state": "the first arriving gas", "is": "a molecule of H₂O", "lengths_Å": {"O80–H81": 0.96}, "stiff_vibrations_per_cm": [1629, 3778, 3882], "bonded_neighbours_Å": {"O80": "H81 0.96, H82 0.96", "H81": "O80 0.96"}, "hirshfeld_charges_e": {"O80": -0.31, "H81": 0.15}, "homo_lumo_gap_eV": {"r²SCAN+rVV10": 7.19, "HSE06-D3(BJ)": 7.95}}, {"state": "the second arriving gas", "is": "a molecule of NH₃", "lengths_Å": {"N83–H84": 1.01}, "stiff_vibrations_per_cm": [1663, 1665, 3449, 3570, 3574], "bonded_neighbours_Å": {"N83": "H85 1.01, H84 1.01, H86 1.01", "H84": "N83 1.01"}, "hirshfeld_charges_e": {"N83": -0.3, "H84": 0.1}, "homo_lumo_gap_eV": {"r²SCAN+rVV10": 6.21, "HSE06-D3(BJ)": 6.75}}, {"state": "the path's start", "is": "a minimum", "energy_eV": -1.01, "lengths_Å": {"Ge46–O80": 3.86, "N83–H81": 1.75, "Ge37–H84": 5.43, "O80–H81": 1.0, "N83–H84": 1.01, "Ge46–Ge37": 2.48}, "bonded_neighbours_Å": {"Ge37": "Ge47 2.44, Ge52 2.44, Ge46 2.48, Ge28 2.54", "Ge46": "O74 1.75, O77 1.79, O72 1.81, Ge37 2.48", "O80": "H82 0.96, H81 1.00", "H81": "O80 1.00", "N83": "H85 1.01, H84 1.01, H86 1.02", "H84": "N83 1.01"}, "hirshfeld_charges_e": {"Ge37": 0.02, "Ge46": 0.44, "O80": -0.26, "H81": 0.1, "N83": -0.23, "H84": 0.11}, "gap_eV": {"r²SCAN+rVV10": 1.5, "HSE06-D3(BJ)": 1.86}, "dipole_e_Å": 0.09}, {"state": "saddle 1", "is": "a saddle", "energy_eV": -0.03, "lengths_Å": {"Ge46–O80": 1.82, "N83–H81": 1.07, "Ge37–H84": 4.67, "O80–H81": 1.59, "N83–H84": 1.02, "Ge46–Ge37": 3.21}, "angles_deg": {"H81–O80–Ge46": 118, "Ge37–Ge46–O80": 77, "O80–H81–N83": 155, "H84–N83–H81": 108, "N83–H84–Ge37": 93, "Ge46–Ge37–H84": 60}, "bonded_neighbours_Å": {"Ge37": "Ge47 2.45, Ge52 2.46, Ge28 2.56", "Ge46": "O74 1.77, O77 1.78, O72 1.81, O80 1.82", "O80": "H82 0.97, Ge46 1.82", "H81": "N83 1.07", "N83": "H85 1.01, H84 1.02, H86 1.04, H81 1.07", "H84": "N83 1.02"}, "hirshfeld_charges_e": {"Ge37": -0.04, "Ge46": 0.57, "O80": -0.26, "H81": 0.11, "N83": -0.07, "H84": 0.15}, "gap_eV": {"r²SCAN+rVV10": 1.36, "HSE06-D3(BJ)": 1.75}, "dipole_e_Å": 0.79}, {"state": "intermediate 1", "is": "a minimum", "energy_eV": -0.56, "lengths_Å": {"Ge46–O80": 1.77, "N83–H81": 1.07, "Ge37–H84": 3.79, "O80–H81": 1.58, "N83–H84": 1.04, "Ge46–Ge37": 4.58}}, {"state": "intermediate 2", "is": "a minimum", "energy_eV": -0.67, "lengths_Å": {"Ge46–O80": 1.78, "N83–H81": 1.04, "Ge37–H84": 2.26, "O80–H81": 1.75, "N83–H84": 1.06, "Ge46–Ge37": 5.5}}, {"state": "saddle 2", "is": "a saddle", "energy_eV": -0.29, "lengths_Å": {"Ge46–O80": 1.76, "N83–H81": 1.02, "Ge37–H84": 1.7, "O80–H81": 2.11, "N83–H84": 1.51, "Ge46–Ge37": 5.91}, "angles_deg": {"H81–O80–Ge46": 105, "Ge37–Ge46–O80": 70, "O80–H81–N83": 146, "H84–N83–H81": 115, "N83–H84–Ge37": 157, "Ge46–Ge37–H84": 29}, "imaginary_wavenumber_per_cm": 683, "bonded_neighbours_Å": {"Ge37": "H84 1.70, Ge47 2.43, Ge52 2.43, Ge28 2.46", "Ge46": "O72 1.75, O74 1.76, O77 1.76, O80 1.76", "O80": "H82 0.97, Ge46 1.76", "H81": "N83 1.02", "N83": "H85 1.01, H86 1.02, H81 1.02", "H84": "Ge37 1.70"}, "hirshfeld_charges_e": {"Ge37": -0.01, "Ge46": 0.63, "O80": -0.29, "H81": 0.11, "N83": -0.16, "H84": 0.0}, "gap_eV": {"r²SCAN+rVV10": 1.56, "HSE06-D3(BJ)": 1.89}, "dipole_e_Å": 0.3}, {"state": "the path's end", "is": "a minimum", "energy_eV": -0.71, "lengths_Å": {"Ge46–O80": 1.76, "N83–H81": 1.02, "Ge37–H84": 1.52, "O80–H81": 2.3, "N83–H84": 2.91, "Ge46–Ge37": 5.51}, "bonded_neighbours_Å": {"Ge37": "H84 1.52, Ge47 2.41, Ge52 2.41, Ge28 2.44", "Ge46": "O72 1.75, O80 1.76, O77 1.76, O74 1.76", "O80": "H82 0.97, Ge46 1.76", "H81": "N83 1.02", "N83": "H85 1.02, H86 1.02, H81 1.02", "H84": "Ge37 1.52"}, "hirshfeld_charges_e": {"Ge37": 0.05, "Ge46": 0.62, "O80": -0.28, "H81": 0.08, "N83": -0.26, "H84": -0.06}, "gap_eV": {"r²SCAN+rVV10": 1.56, "HSE06-D3(BJ)": 1.9}, "dipole_e_Å": 0.12}, {"state": "the surface after the step", "is": "a minimum", "lengths_Å": {"Ge37–H84": 1.53}, "stiff_vibrations_per_cm": [2066, 2071, 2107], "bonded_neighbours_Å": {"Ge37": "H84 1.53, Ge52 2.41, Ge47 2.41, Ge28 2.43", "H84": "Ge37 1.53"}, "hirshfeld_charges_e": {"Ge37": 0.05, "H84": -0.06}, "gap_eV": {"r²SCAN+rVV10": 1.56, "HSE06-D3(BJ)": 1.9}, "band_edges_from_the_vacuum_eV": {"r²SCAN+rVV10": {"highest_filled": -4.71, "lowest_empty": -3.15}, "HSE06-D3(BJ)": {"highest_filled": -4.88, "lowest_empty": -2.99}}, "dipole_e_Å": 0.0}, {"state": "the first leaving gas", "is": "a molecule of GeH₄O₄", "lengths_Å": {"Ge46–O80": 1.76}, "stiff_vibrations_per_cm": [3798, 3802, 3804, 3805], "bonded_neighbours_Å": {"Ge46": "O77 1.76, O72 1.76, O80 1.76, O74 1.76", "O80": "H82 0.96, Ge46 1.76"}, "hirshfeld_charges_e": {"Ge46": 0.63, "O80": -0.32}, "homo_lumo_gap_eV": {"r²SCAN+rVV10": 6.63, "HSE06-D3(BJ)": 7.6}}, {"state": "the second leaving gas", "is": "a molecule of NH₃", "lengths_Å": {"N83–H81": 1.01}, "stiff_vibrations_per_cm": [1661, 1662, 3443, 3564, 3565], "bonded_neighbours_Å": {"H81": "N83 1.01", "N83": "H86 1.01, H85 1.01, H81 1.01"}, "hirshfeld_charges_e": {"H81": 0.1, "N83": -0.3}, "homo_lumo_gap_eV": {"r²SCAN+rVV10": 6.21, "HSE06-D3(BJ)": 6.76}}]}, "structures": {"about": "Positions in Å of the reacting groups and the atoms that hold them, with the vacuum along +z. The minima and saddles are r²SCAN+rVV10's. The slab is periodic in its plane, so two bonded atoms may be printed a cell apart.", "the path's start": "Ge28 2.08 8.04 11.75; Ge37 1.89 8.14 14.28; Ge46 2.95 7.36 16.37; Ge47 1.91 10.51 14.83; Ge52 -0.17 6.96 14.85; O72 2.02 8.27 17.63; H73 2.07 9.22 17.46; O74 2.74 5.69 16.89; H76 1.90 5.50 17.38; O77 4.67 7.73 16.68; H79 4.88 7.47 17.58; O80 0.52 5.00 18.23; H81 0.03 5.81 18.56; H82 -0.12 4.49 17.73; N83 -0.48 7.41 19.06; H84 -1.32 7.81 18.65; H85 -0.51 7.60 20.05; H86 0.32 7.90 18.66", "saddle 1": "Ge28 2.05 8.08 11.84; Ge37 2.24 8.04 14.39; Ge46 3.55 7.48 17.27; Ge47 1.91 10.43 14.88; Ge52 0.03 7.03 14.80; O72 2.39 7.50 18.65; H73 2.40 8.39 19.03; O74 5.23 7.04 17.63; H76 5.37 6.10 17.46; O77 3.75 9.24 17.19; H79 4.63 9.46 16.85; O80 2.94 5.83 16.78; H81 1.60 5.32 17.46; H82 3.07 5.72 15.82; N83 0.77 5.37 18.14; H84 -0.07 5.55 17.60; H85 0.69 4.54 18.71; H86 1.03 6.21 18.68", "saddle 2": "Ge28 2.04 8.06 11.70; Ge37 2.08 8.02 14.17; Ge46 5.85 8.17 18.72; Ge47 1.99 10.36 14.84; Ge52 -0.03 7.00 14.81; O72 5.52 7.76 20.39; H73 5.08 8.49 20.84; O74 7.28 9.15 18.43; H76 8.09 8.75 18.78; O77 4.48 9.12 18.14; H79 4.76 9.75 17.46; O80 5.95 6.61 17.91; H81 4.05 6.35 17.02; H82 6.67 6.60 17.27; N83 3.14 6.75 16.84; H84 2.91 7.25 15.44; H85 2.41 6.09 17.08; H86 3.06 7.58 17.43", "the path's end": "Ge28 1.99 8.08 11.62; Ge37 1.92 8.13 14.06; Ge46 5.34 7.65 18.35; Ge47 2.00 10.41 14.85; Ge52 0.00 6.93 14.88; O72 4.70 7.16 19.91; H73 4.26 7.89 20.35; O74 6.81 8.61 18.39; H76 7.58 8.10 18.66; O77 4.15 8.69 17.57; H79 4.59 9.41 17.10; O80 5.58 6.09 17.56; H81 3.35 5.64 17.18; H82 6.22 6.17 16.84; N83 2.42 6.03 17.04; H84 3.16 7.43 14.60; H85 1.84 5.70 17.80; H86 2.53 7.03 17.16"}, "run_times": ["relaxations with the learned potential PET-MAD and D3(BJ), 2 runs (73 to 79 atoms): 31 to 250 s each on 8 vCPUs (Intel Xeon).", "search for the lowest product with the learned potential PET-MAD and D3(BJ), 4 runs (76 to 86 atoms): 125 to 476 s each on 16 vCPUs (AMD EPYC).", "search for the step's paths with the learned potential PET-MAD and D3(BJ) (86 atoms): 7,208 s on 16 vCPUs (Intel Xeon).", "starts for a second search with the learned potential PET-MAD and D3(BJ) (86 atoms): 370 s on 8 vCPUs (AMD EPYC).", "searches for saddles and their ends with a learned potential, and not DFT (86 atoms): 169 s on one shared H100.", "single points on a second search's paths with the learned potential PET-MAD and D3(BJ) (86 atoms): 186 s on 4 vCPUs (AMD EPYC).", "first guesses at the step's saddles with the learned potential PET-MAD and D3(BJ) (82 atoms): 294 s on 16 vCPUs (AMD EPYC).", "relaxations with a learned potential, and not DFT (73 atoms): 6 s on one shared H100.", "checks of the proposed structures with the learned potential PET-MAD and D3(BJ) (82 atoms): 59 s on 8 vCPUs (AMD EPYC).", "search for adsorbed complexes with the learned potential PET-MAD and D3(BJ), 2 runs (86 atoms): 822 to 908 s each on 16 vCPUs (AMD EPYC).", "single points of a molecule or a capped cluster in HSE06-D3(BJ), ωB97M-V, r²SCAN+rVV10, in a triple-zeta basis, in PySCF, 5 runs (20 to 27 atoms): 146 to 285 s each on 16 vCPUs (AMD EPYC).", "single points of a molecule or a capped cluster in HSE06-D3(BJ), ωB97M-V, r²SCAN+rVV10, in a triple-zeta basis, in PySCF, 5 runs (3 to 14 atoms): 8 to 70 s each on 8 vCPUs (AMD EPYC)."]}